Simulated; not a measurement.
{"formula": "SrPbO3", "space_group": "Pnma", "property": "surface energy and band edges", "of": {"face": "(0 0 1)", "termination": "2 O, with O at 0.61 Å beneath it as cut"}, "method": {"name": "r²SCAN on a slab, with HSE06 for the band edges that are marked so", "program": "dft", "known_error": "In our tests on ten faces, ionisation energies were on average 0.4 eV off in HSE06 and 0.8 in r²SCAN, and up to 1.1 and 1.7 too low (MgO), and seven faces' affinities 0.3 and 0.4 eV off on average, and up to 0.9 and 1.2; the surface energy is untested."}, "notes": ["The cut breaks 11.9 Sr–O (2.50 to 2.79 Å) and 8.0 Pb–O (2.18 Å) bonds per nm², for the two new faces together.", "The slab is bare and stoichiometric. A learned potential (PET-OMat) chose its cut and starting positions, from which r²SCAN relaxed it, with its middle held. A reconstruction may have been missed."], "caution": "The crystal's structure or ground state is in some doubt; see the notes after the results.", "structure": {"cell": {"a": 6.013, "b": 8.355, "c": 5.876}, "sites": [["Sr", "4c", 0.0491, 0.25, 0.4875], ["Pb", "4a", 0, 0, 0], ["O", "4c", 0.4639, 0.25, 0.597], ["O", "8d", 0.2045, 0.5511, 0.7016]], "relaxed_in": "r²SCAN", "starting_structure": "a measured one from the Crystallography Open Database", "slab": {"atoms": 60, "thickness_A": 17.6, "surface_cell": {"a": 6.01, "b": 8.36, "gamma": 90.0}}}, "values": {"surface_energy_J_per_m2": 1.02, "ionisation_energy_eV": 6.16, "electron_affinity_eV": 5.15, "ionisation_energy_hse06_eV": 6.61, "electron_affinity_hse06_eV": 5.23, "gap_at_face_eV": 1.0, "tensile_surface_stress_averaged_over_directions_N_per_m": 1.7, "outer_atoms_move_out_from_slab_middle_A": {"O": -0.26}}, "ground_state": {"method": "r²SCAN", "program": "dft", "energy_above_hull_meV_per_atom": 0, "magnetic_order": "none"}, "notes_on_the_results": {"notes": ["The values leave out spin–orbit coupling, which takes the crystal's gap from 1.00 to 0.98 eV, and can move both band edges.", "The remaining notes are on the crystal's structure and ground state.", "Learned potentials relaxed some other structures of this formula and put them higher, and DFT didn't calculate them, so one may still be lower.", "At its size, the gap in r²SCAN is typically 20 to 40% too narrow, by our tests, and can be under half the real one."]}, "run_times": {"this_property": ["The learned potential PET-OMat, first guess at the structure, which DFT may not use (20 atoms): 16 s on 4 vCPUs (AMD EPYC).", "The learned potential PET-OMat, screening and relaxations of candidate slabs, 3 runs (at most 128 atoms): from 1.7 min (1 face) to 13 min (13 faces) on 16 vCPUs (AMD EPYC), summing to 17 min.", "r²SCAN relaxation in a fixed cell, 8 runs (cell with vacuum): from 13 s (40 atoms, 6 k-points, 6 steps) to 4.7 min (120 atoms, 24 k-points, 6 steps) on 16 vCPUs, summing to 10 min.", "r²SCAN relaxation in a fixed cell (40 atoms, 9 k-points, cell with vacuum, 6 steps): 4 s on one H100 GPU.", "r²SCAN single point, 12 runs: from 12 s (20 atoms, 48 k-points) to 2.6 min (40 atoms, 20 k-points, cell with vacuum) on 4 vCPUs, summing to 11 min.", "r²SCAN single point, 10 runs: from 33 s (60 atoms, 25 k-points, cell with vacuum) to 5.1 min (120 atoms, 45 k-points, cell with vacuum) on 16 vCPUs (AMD EPYC), summing to 16 min.", "r²SCAN single point with band energies, 4 runs (cell with vacuum): from 66 s (60 atoms, 20 k-points, bands at 16 k-points) to 6.4 min (120 atoms, 45 k-points, bands at 14 k-points) on 16 vCPUs (AMD EPYC), summing to 10 min.", "r²SCAN single point with band energies, 2 runs (20 atoms, bands at 1 k-point): 9 s (24 k-points) and 13 s (64 k-points) on 4 vCPUs (Intel Xeon).", "HSE06 single point with band energies (20 atoms, 64 k-points, bands at 2 k-points): 32 s on 16 vCPUs (AMD EPYC).", "HSE06 single point, 4 runs (cell with vacuum): from 55 s (40 atoms, 9 k-points) to 10 min (80 atoms, 8 k-points) on 16 vCPUs, summing to 14 min.", "Together these used 19 vCPU-hours and 4 s of an H100.", "These runs were for 4 cuts of its faces together."]}}